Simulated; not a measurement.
{"formula": "Rb2NaLiO2", "space_group": "Ibam", "property": "effective masses", "method": {"name": "r²SCAN+rVV10 without spin–orbit coupling or phonons, as the bare bands' conductivity masses, averaged over each edge's carriers at 300 K", "program": "The DFT code and BoltzTraP2 26.3.1", "known_error": "We have no test on bands as narrow as its holes', whose masses depend strongly on the functional, and whose real carriers often hop as small polarons, while in our tests the electrons' masses of 12 semiconductors were 8% off HSE06's."}, "notes": ["A carrier's mass is the harmonic mean over directions.", "The distance to the next band is the least at one k-point, among the states within 0.1 eV of the edge.", "Coordinates of k are in the reciprocal axes of the conventional cell.", "The remaining notes are on the crystal's structure and ground state.", "The gap in r²SCAN+rVV10 is typically 20 to 30% too narrow, by our tests."], "caution": "Some of these results are doubtful; see the notes after them.", "values": {"electron_mass_mₑ": 0.4, "electron_masses_by_direction_mₑ": {"along b": 0.38, "along a": 0.39, "along c": 0.43}, "electron_density_of_states_mass_mₑ": 0.39, "effective_density_of_conduction_states_at_300_K_per_cm3": 6.2e+18, "conduction_bottom_at": "Γ", "distance_to_the_next_conduction_band_eV": 0.44, "hole_mass_mₑ": 4.3, "hole_masses_by_direction_mₑ": {"along c": 2.4, "along a": 4.1, "along b": 23}, "hole_density_of_states_mass_mₑ": 7.4, "effective_density_of_valence_states_at_300_K_per_cm3": 5e+20, "valence_top_at": "zone-boundary point k = (0, 1, 0)", "distance_to_the_next_valence_band_eV": 0.0}, "structure": {"cell": {"a": 5.476, "b": 13.156, "c": 5.346}, "sites": [["Rb", "8j", 0.234, 0.3296, 0], ["Na", "4a", 0, 0, 0.25], ["Li", "4b", 0.5, 0, 0.25], ["O", "8j", 0.2209, 0.5844, 0]], "relaxed_in": "r²SCAN+rVV10", "starting_structure": "a calculated one from the Alexandria database"}, "ground_state": {"method": "r²SCAN+rVV10", "program": "dft", "energy_above_hull_meV_per_atom": 38, "magnetic_order": "none"}, "notes_on_the_results": {"notes": ["A check of the slopes at some points suggests that the interpolation makes the holes about 10% too heavy.", "The remaining notes are on the crystal's structure and ground state.", "The crystal's strongest bonds, judged by their lengths, formed layers before its relaxation, and now form a three-dimensional network."]}, "run_times": {"this_property": ["r²SCAN+rVV10 single point with band energies, 5 runs (12 atoms, 72 k-points): from 6 s (bands at 54 k-points) to 20 s (bands at 320 k-points) on 16 vCPUs (Intel Xeon), summing to 62 s.", "r²SCAN+rVV10 single point with band energies, 2 runs (12 atoms, 72 k-points): 9 s (bands at 1 k-point) and 13 s (bands at 39 k-points) on 4 vCPUs (Intel Xeon).", "BoltzTraP2, band interpolation and Boltzmann transport (12 atoms, 8 bands, 595 irreducible k-points): 20 s on 4 vCPUs (AMD EPYC).", "Together these used 19 vCPU-minutes."]}}